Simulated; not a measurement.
{"title": "Selective deposition: a molecule's loss from a full layer of OctSH [1-octanethiol] on bare W(110), by H₂O [water]", "notation": "A star marks what is bound to the surface. Where an atom or a bond is called the face's, it may be the layer's.", "scope": "Only a few sorts of loss were searched, and “the by-product” is whatever leaves the layer. The co-reactant has to react within the layer. Any that splits elsewhere on the metal and diffuses in is left out. No other isomer of what leaves was searched.", "series": [{"series": "Selective deposition: a molecule's loss from a layer of OctSH [1-octanethiol] on each surface, by H₂O [water]", "what_changes": "the surface"}, {"series": "Selective deposition: a molecule's loss from a layer of each inhibitor on bare W(110), by H₂O [water]", "what_changes": "the inhibitor"}, {"series": "Selective deposition: a molecule's loss from a layer of OctSH [1-octanethiol] on bare W(110), by each co-reactant", "what_changes": "the co-reactant"}], "method": {"slab": "The slab was cut from the bulk crystal, with 4 atomic layers. The lowest 2 are held at the bulk's places. Its pattern was then repeated in a wider cell. It carries a layer of C₈H₁₇S from OctSH, held by S–W bonds (OctSH → C₈H₁₇S* + ½ H₂), with 9 in the cell, or 6.1 per nm². Learned potentials proposed that packing, and it's full by our own criterion. For each sort of loss up to three molecules were tried, from the half that the potential finds better held (or the nearest pairs, for a disulfide), and the easiest is given. A weaker one may go sooner, and the last ones later. For this record DFT relaxed all but the 42 held atoms of the slab's 318 (W₈₄C₇₂H₁₅₃S₉), in a periodic cell of 12.94 by 12.94 Å at 118° (1.48 nm²) that is 35 Å high.", "dft": "Plane-wave PAW DFT, with a cutoff of 540 eV (around which the plane waves fade out), a 2×2 mesh of k-points shifted from Γ by 0.5 and 0.5 of a step, Gaussian smearing of 0.2 eV and a dipole correction. Each gas is one molecule in a box, at the same cutoff. Structures were converged on r²SCAN+rVV10's own forces, to 0.03 eV/Å unless a doubt says otherwise, by our optimiser, in which a learned potential only chooses the next point. Each energy is then a single point with a search for lower electronic states, magnetic ones included. The values in optB88-vdW, rev-vdW-DF2 and RPBE are such single points on r²SCAN+rVV10's structures, and not those methods' own minima or saddles. RPBE has no dispersion term, so can put a state that dispersion binds, as it does a large adsorbed molecule, far too high.", "search_for_poses": "The bound state is the lowest unreacted one that the searches for reactions met, so only places near the reacting sites were tried.", "search_for_reactions": "The sorts of reaction were chosen by rule, from the molecule's groups and the face's sites. Each was searched with the potential PET-MAD (PET-MAD-S 1.6, learned from r²SCAN without spin), with D3(BJ) added, from many docked starts at a few sites of each kind, by climbing from half-made bonds and by driving them. DFT followed the likeliest paths of the likeliest sorts, going by their tops and by how firmly their products are held. A product is its own path's, and a lower one may lie at another site. A saddle has a negative curvature in DFT, and was followed down on both sides. No barrier was searched for between the gas, the bound state and a path's own start. A lower path, or another reaction altogether, may exist.", "warnings": "The optimiser's points go through the program's interface for dynamics, which can warn of a trajectory's energy whenever the search jumps to an unrelated structure. A real change of electronic state at a given structure shows against its single point, and is then listed as a doubt.", "states": "All of these are r²SCAN+rVV10's, unless a key names another method. An atom's number is its place in the cell, and a bonded neighbour is any atom within about 1.3 times the sum of the covalent radii, which at a saddle can be a mere contact. Energies count from the surface before the step, with any arriving gas far away. An imaginary wavenumber is from DFT's curvature along a direction that the optimiser's model gave, so its size is a lower limit. Where a molecule has no bound empty level, its LUMO is a state of its box. The dipole is the whole cell's, and is positive where its positive end is on top. Lists of vibrations hold the other atoms still, and so can give a smaller imaginary one. Positions are those of the molecule and the atoms that hold it, with the vacuum along +z."}, "known_errors": ["This method's transition states missed our check against measurements: r²SCAN+rVV10 put 18 of 19, mostly of small molecules on silicon and metals, lower against the gas than experiments do, and was off by 0.38 eV on average (76% of their mean size, or 3.7 decades in a rate at 250 °C), and rev-vdW-DF2 by 0.30 eV (59%). A second check judged r²SCAN+rVV10's mean errors by pass marks that we fixed beforehand. Its measurements are mostly of small molecules, and its desorptions mostly of weakly bound ones, near 200 K. The 55 free-energy barriers to desorption from metals were 22% off, mostly too high, which passes, but is no better than guessing one value for all (rev-vdW-DF2 was 30% off, mostly too low, and misses). Without Au and Ag r²SCAN+rVV10's error is 32%, which would miss. The 31 on bare oxides and graphite were 18% off, which passes (rev-vdW-DF2 was 29% off, and misses). The 20 prefactors of desorption were 1.5 decades off, mostly too high, which only just passes, but is no better than guessing one value for all. The 16 free-energy barriers to a first reaction on metals were 26% off, mostly too low, which misses (rev-vdW-DF2 was 26% off, mostly too low, and misses). The 14 free-energy barriers to a layer's decomposition on metals were 51% off, mostly too high, which misses, and is no better than guessing one value for all (rev-vdW-DF2 was 50% off, and misses). The worst was four times too high, in a perfect layer that left its fragments no free site, and 3 more layers gave no value. The 10 chances that a precursor reacts at a collision were 4.2 decades off, too high in 8, which misses, and is no better than guessing one value for all (rev-vdW-DF2 was 4.0 decades off, too high in 8, and misses). About half of those references are our estimates from the dose that saturates a face, whereas the calculation is for its best site. The 12 chances that H₂ or CH₄ reacts at a collision with a metal were 1.6 decades off, too high in 12, which passes (rev-vdW-DF2 was 1.0 decades off, too high in 10, and passes). The 43 full layers' densities were 27% off, which misses. On metals the outcome was right for 42 of 43 molecules that react on heating, and 18 of 27 that leave whole, which misses. Another 5 of its slowest cases hadn't ended. No rate was checked for a precursor of Mo, Ru or Hf, on a native oxide, or for any precursor on a layer.", "Outside the rates, energies are electronic ones, extrapolated to no smearing, with no zero-point, thermal or entropy terms and no spin–orbit coupling. They hold for this slab and coverage, and the slab's size wasn't varied for this case.", "The layer is one small, perfect patch, and its neighbours' rearranging adds noise to every energy. A molecule beside a gap, a step or an earlier loss may go much sooner. One that has made further bonds to the face or to its neighbours, which this layer leaves out, may go much later.", "These are calculated steps on ideal slabs, and no forecast of whether or where a film grows, even where the methods agree. A rule that we built on such steps called 22 of 50 published cases of selective deposition rightly (44%), where always saying “no selectivity” gets 25."], "reactions": [{"sort": "the group's replacement by the co-reactant", "equation": "C₈H₁₇S* + H₂O → OctSH + OH*", "reacting_bonds": {"where_the_path's_search_began": "at a W atom bonded to one S and ten W, for the second molecule that was tried", "bonds_to_form": ["H320–S119"], "bonds_to_break": ["O319–H320"], "pairs_that_the_search_drew_together": ["O319–W84"], "bonds_free_to_break_or_stay": ["S119–W67", "S119–W83", "S119–W84"]}, "outcome": "One saddle was found on the path. The product has a lower form, which a learned potential found and DFT relaxed, and the way to it wasn't calculated.", "doubts": ["Some of these results are doubtful; see the notes after them."], "values": [{"quantity": "energy of the highest saddle, from the reactants apart", "eV": {"r²SCAN+rVV10": 1.17, "optB88-vdW": 1.15, "rev-vdW-DF2": 1.17, "RPBE": 1.97}, "agreement": "The slab's 3 methods with dispersion agree on the sign, and span 0.02 eV, or 2% of r²SCAN+rVV10's value. RPBE, without dispersion, has the same sign as r²SCAN+rVV10."}, {"quantity": "largest rise to a saddle on the path itself", "definition": "The energy of the saddle less that of the adsorbed complex. The path itself starts 0.48 eV above the latter, and no barrier between those two was calculated.", "eV": {"r²SCAN+rVV10": 0.94, "optB88-vdW": 0.71, "rev-vdW-DF2": 0.74, "RPBE": 0.76}, "agreement": "The slab's 3 methods with dispersion span 0.23 eV, or 24% of r²SCAN+rVV10's value."}, {"quantity": "reaction energy with all the products on the surface, from the reactants apart", "eV": {"r²SCAN+rVV10": 0.93, "optB88-vdW": 0.82, "rev-vdW-DF2": 0.91, "RPBE": 1.72}, "agreement": "The slab's 3 methods with dispersion agree on the sign, and span 0.11 eV, or 12% of r²SCAN+rVV10's value. RPBE, without dispersion, has the same sign as r²SCAN+rVV10."}, {"quantity": "reaction energy with the by-product in the gas, from the reactants apart", "eV": {"r²SCAN+rVV10": 2.23, "optB88-vdW": 2.66, "rev-vdW-DF2": 2.22, "RPBE": -0.83}, "agreement": "The slab's 3 methods with dispersion agree on the sign, and span 0.44 eV, or 20% of r²SCAN+rVV10's value. RPBE, without dispersion, has the opposite sign to r²SCAN+rVV10."}, {"quantity": "the same, with the product in its settled form", "eV": {"r²SCAN+rVV10": 2.09, "optB88-vdW": 2.37, "rev-vdW-DF2": 1.94, "RPBE": -1.28}, "agreement": "The slab's 3 methods with dispersion agree on the sign, and span 0.43 eV, or 21% of r²SCAN+rVV10's value. RPBE, without dispersion, has the opposite sign to r²SCAN+rVV10."}, {"quantity": "desorption energy of the by-product, which includes the surface's relaxation afterwards, with no barrier searched for", "eV": {"r²SCAN+rVV10": 1.3, "optB88-vdW": 1.84, "rev-vdW-DF2": 1.31, "RPBE": -2.55}, "agreement": "The slab's 3 methods with dispersion agree on the sign, and span 0.54 eV, or 42% of r²SCAN+rVV10's value. RPBE, without dispersion, has the opposite sign to r²SCAN+rVV10."}], "states": [{"state": "the path's start", "is": "a minimum", "energy_eV": 0.71, "lengths_Å": {"H320–S119": 2.93, "O319–H320": 0.97, "O319–W84": 2.25, "S119–W67": 3.03, "S119–W83": 2.44, "S119–W84": 2.45}, "other_bonds_since_the_reactants": "W64–O319 formed, and W64–S145 parted"}, {"state": "the saddle", "is": "a saddle", "energy_eV": 1.17, "lengths_Å": {"H320–S119": 1.57, "O319–H320": 1.31, "O319–W84": 2.24, "S119–W67": 3.17, "S119–W83": 2.54, "S119–W84": 2.62}, "angles_deg": {"O319–H320–S119": 163, "W67–S119–H320": 98, "W83–S119–H320": 117, "W84–S119–H320": 55}, "imaginary_wavenumber_per_cm": 923, "bonded_neighbours_Å": {"W67": "S197 2.46, 10 W at 2.67 to 3.23", "W83": "S119 2.54, S93 2.87, 10 W at 2.68 to 3.19", "W84": "H320 2.14, O319 2.24, S119 2.62, 10 W at 2.68 to 3.23", "S119": "H320 1.57, C118 1.84, W83 2.54, W84 2.62", "O319": "H321 0.99, W64 2.22, W84 2.24", "H320": "S119 1.57, W84 2.14"}, "bader_charges_e": {"W67": 0.26, "W83": 0.25, "W84": 0.27, "S119": -0.46, "O319": -1.22, "H320": 0.38}, "work_function_eV": 2.84, "dipole_e_Å": 1.81, "other_bonds_since_the_reactants": "W64–O319 formed, and W64–S145 parted"}, {"state": "the path's end", "is": "a minimum", "energy_eV": 0.93, "lengths_Å": {"H320–S119": 1.36, "O319–H320": 1.97, "O319–W84": 2.11, "S119–W67": 3.15, "S119–W83": 2.51, "S119–W84": 2.96}, "bonded_neighbours_Å": {"W67": "S197 2.47, 10 W at 2.68 to 3.23", "W83": "S119 2.51, 10 W at 2.68 to 3.21", "W84": "O319 2.11, 10 W at 2.66 to 3.23, S119 2.96", "S119": "H320 1.36, C118 1.83, W83 2.51, W84 2.96", "O319": "H321 0.98, W84 2.11, W64 2.14", "H320": "S119 1.36"}, "bader_charges_e": {"W67": 0.25, "W83": 0.2, "W84": 0.32, "S119": -0.11, "O319": -1.24, "H320": 0.02}, "work_function_eV": 2.86, "dipole_e_Å": 1.79, "other_bonds_since_the_reactants": "W64–O319 formed, and W64–S145 parted"}, {"state": "the surface after the step", "is": "a minimum", "lengths_Å": {"O319–W84": 2.04}, "bonded_neighbours_Å": {"W67": "S197 2.41, 10 W at 2.66 to 3.17", "W83": "S93 2.61, 10 W at 2.61 to 3.17", "W84": "O319 2.04, 10 W at 2.61 to 3.19", "O319": "H321 0.96, W84 2.04, W68 2.22, W64 2.24"}, "bader_charges_e": {"W67": 0.26, "W83": 0.13, "W84": 0.21, "O319": -1.28}, "work_function_eV": 2.73, "dipole_e_Å": 1.9, "other_bonds_since_the_reactants": "W64–O319 and W68–O319 formed"}, {"state": "the leaving gas", "is": "a molecule of C₈H₁₈S", "lengths_Å": {"H320–S119": 1.34}, "bonded_neighbours_Å": {"S119": "H320 1.34, C118 1.82", "H320": "S119 1.34"}, "bader_charges_e": {"S119": 0.0, "H320": -0.06}, "homo_lumo_gap_eV": {"r²SCAN+rVV10": 5.34}}, {"state": "the settled product", "bonded_neighbours_Å": {"W67": "S197 2.42, 10 W at 2.67 to 3.17", "W83": "S93 2.60, 10 W at 2.64 to 3.19", "W84": "O319 2.10, 10 W at 2.69 to 3.20", "O319": "H321 0.97, W84 2.10, W80 2.23"}, "bader_charges_e": {"W67": 0.26, "W83": 0.11, "W84": 0.31, "O319": -1.22}, "work_function_eV": 2.86, "dipole_e_Å": 1.79}], "vibrations_at_its_top": {"method": "r²SCAN+rVV10, harmonic, with imaginary wavenumbers written as negative", "moving_atoms": "C8H19OS", "zero_point_energy_less_the_reactants_eV": -0.06, "wavenumbers_per_cm": [3255, 3086, 3084, 3083, 3048, 3040, 3024, 3023, 3012, 3011, 3006, 3003, 2998, 2995, 2988, 2981, 2975, 2970, 1496, 1490, 1488, 1481, 1471, 1464, 1460, 1458, 1446, 1397, 1386, 1383, 1369, 1339, 1331, 1329, 1320, 1312, 1298, 1288, 1273, 1240, 1228, 1197, 1193, 1137, 1078, 1077, 1072, 1064, 1057, 1049, 1022, 1004, 992, 926, 898, 856, 835, 782, 743, 728, 725, 712, 666, 532, 493, 455, 416, 381, 317, 290, 260, 258, 232, 205, 199, 184, 162, 147, 137, 124, 111, 102, 88, 79, 76, 67, -930]}, "positions_Å": {"the saddle": "W64 -3.61 15.32 12.62; W67 -0.75 10.91 12.62; W83 -3.28 9.89 12.72; W84 -3.54 12.55 12.67; C111 -3.74 11.71 25.04; C112 -4.22 11.04 23.77; C113 -3.76 11.74 22.50; C114 -4.25 11.06 21.23; C115 -3.82 11.74 19.95; C116 -4.32 11.03 18.70; C117 -3.83 11.68 17.41; C118 -4.26 10.93 16.15; S119 -2.98 11.22 14.86; H120 -4.09 11.19 25.93; H121 -4.10 12.75 25.10; H122 -2.65 11.75 25.09; H123 -3.87 10.00 23.74; H124 -5.31 10.98 23.77; H125 -2.66 11.80 22.48; H126 -4.11 12.78 22.51; H127 -5.35 11.00 21.26; H128 -3.90 10.02 21.22; H129 -2.72 11.80 19.91; H130 -4.17 12.78 19.94; H131 -3.99 9.98 18.72; H132 -5.42 10.99 18.71; H133 -4.17 12.72 17.36; H134 -2.74 11.72 17.45; H135 -5.24 11.21 15.77; H136 -4.24 9.84 16.30; O319 -3.53 13.98 14.39; H320 -3.16 12.78 14.76; H321 -4.43 14.10 14.79", "the surface after the step": "W64 -3.67 15.37 12.70; W67 -0.78 10.89 12.61; W68 -0.88 13.68 12.88; W83 -3.25 9.85 12.68; W84 -3.54 12.44 12.59; O319 -2.81 13.75 13.98; H321 -2.93 13.68 14.93"}, "notes_on_the_results": {"doubts": ["The path's start lies 0.71 eV above the reactants apart. No path up to it was converged, so a higher saddle may lie there.", "By the adsorbed complex, W76–S301 formed too. The energies include that."]}}], "notes_on_the_results": {"doubts": ["No bound state of the whole molecule was found."]}, "run_times": ["r²SCAN+rVV10 relaxation, with the learned potential PET-MAD choosing the steps, 8 runs (294 to 321 atoms): 279 to 3,402 s each on 16 vCPUs (AMD EPYC, Intel Xeon).", "r²SCAN+rVV10 single point, with a search for lower electronic states, 11 runs (294 to 321 atoms): 1,577 to 6,733 s each on 16 vCPUs (AMD EPYC, Intel Xeon).", "r²SCAN+rVV10 relaxation of a molecule in the DFT code, with the learned potential PET-MAD choosing the steps, 2 runs (3 to 27 atoms): 14 to 128 s each on 8 vCPUs (AMD EPYC, Intel Xeon).", "r²SCAN+rVV10 single point of a molecule in the DFT code, with a search for lower electronic states, 2 runs (3 to 27 atoms): 15 to 115 s each on 8 vCPUs (AMD EPYC, Intel Xeon).", "search for the step's paths with the learned potential PET-MAD and D3(BJ) (321 atoms): 10,238 s on 32 vCPUs (Intel Xeon).", "r²SCAN+rVV10 search for saddles and their ends in the DFT code, with the learned potential PET-MAD choosing the steps (321 atoms): 9,733 s on 16 vCPUs (Intel Xeon).", "anneals by molecular dynamics, and relaxations with a learned potential, and not DFT (294 atoms): 73 s on one shared H100.", "rev-vdW-DF2 single point, with a search for lower electronic states, 2 runs (294 to 318 atoms): 2,996 to 3,846 s each on 16 vCPUs (Intel Xeon).", "optB88-vdW single point, with a search for lower electronic states, 2 runs (294 to 318 atoms): 2,364 to 2,804 s each on 16 vCPUs (Intel Xeon).", "RPBE single point, with a search for lower electronic states, 2 runs (294 to 318 atoms): 954 to 4,084 s each on 16 vCPUs (AMD EPYC, Intel Xeon).", "rev-vdW-DF2 single point of a molecule in the DFT code, with a search for lower electronic states, 2 runs (3 to 27 atoms): 9 to 36 s each on 8 vCPUs (AMD EPYC).", "optB88-vdW single point of a molecule in the DFT code, with a search for lower electronic states, 2 runs (3 to 27 atoms): 16 to 35 s each on 8 vCPUs (AMD EPYC).", "RPBE single point of a molecule in the DFT code, with a search for lower electronic states, 2 runs (3 to 27 atoms): 6 to 20 s each on 8 vCPUs (AMD EPYC).", "rev-vdW-DF2 single points on 4 structures in the DFT code, with a search for lower electronic states (321 atoms): 12,186 s on 16 vCPUs (Intel Xeon).", "optB88-vdW single points on 4 structures in the DFT code, with a search for lower electronic states (321 atoms): 11,300 s on 16 vCPUs (Intel Xeon).", "RPBE single points on 4 structures in the DFT code, with a search for lower electronic states (321 atoms): 18,828 s on 16 vCPUs (Intel Xeon).", "r²SCAN+rVV10 force constants by finite differences in the DFT code, 9 runs (294 to 321 atoms): 1,300 to 19,057 s each on 16 vCPUs (AMD EPYC, Intel Xeon).", "r²SCAN+rVV10 force constants by finite differences in the DFT code, 2 runs (3 to 27 atoms): 57 to 1,154 s each on 8 vCPUs (AMD EPYC)."]}